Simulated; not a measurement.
{"formula": "Y4AsSe3", "space_group": "Pm-3m", "property": "vacancy", "of": {"defect": "As vacancy", "charge": 0}, "method": {"name": "r²SCAN supercell, relaxed in a fixed cell", "program": "dft", "known_error": "In 25 pure metals the vacancy's energy was 0.3 eV from the measured one on average and up to 1.1 eV off; no alloy or metallic compound was checked, and of magnetic compounds only two oxides, whose O vacancies were 0.3 and 0.9 eV too high."}, "notes": ["It is in a supercell of 48 atoms that repeats every 10.0 Å.", "Its cell was run without spin, so no moment was looked for.", "In the compound the chemical potential of As is at most its element's, and wherever it is lower, the vacancy costs less by as much."], "caution": "Some of these results are doubtful; see the notes after them.", "values": {"formation_energy_with_its_atom_put_in_its_element_eV": 4.1, "the_same_with_no_atom_moved_eV": 4.19, "element_as": "black As (space group Cmce, not its usual form)", "change_of_net_moment_muB": null}, "structure": {"cell": {"a": 5.772}, "sites": [["Y", "1a", 0, 0, 0], ["Y", "3c", 0, 0.5, 0.5], ["As", "1b", 0.5, 0.5, 0.5], ["Se", "3d", 0.5, 0, 0]], "relaxed_in": "r²SCAN", "starting_structure": "a calculated one from the Alexandria database"}, "ground_state": {"method": "r²SCAN", "program": "dft", "energy_above_hull_meV_per_atom": 4, "magnetic_order": "none"}, "notes_on_the_results": {"notes": ["The energy with no atom moved is rough, since it adds the gain by relaxing as found on the relaxation's coarser k-points.", "Relaxing moves the nearest atoms: 6 Y by 0.05 Å outwards on average.", "The final run's finer k-points raised the vacancy's energy by 0.22 eV, which is included. A learned potential (PET-OMat) gave DFT its first guess, and found no other low minimum by pushing the atoms around this vacancy."]}, "run_times": {"this_property": ["The learned potential PET-OMat, relaxations of a supercell with a vacancy (47 atoms, 1 defect position): 23 s on 16 vCPUs (AMD EPYC).", "r²SCAN relaxation in a fixed cell, 2 runs (18 k-points): 23 s (48 atoms, 4 steps) and 55 s (47 atoms, 5 steps) on 16 vCPUs (Intel Xeon).", "r²SCAN single point, 2 runs (8 atoms): 4 s (108 k-points) and 38 s (864 k-points) on 4 vCPUs (AMD EPYC).", "r²SCAN single point, 2 runs (47 atoms): 23 s (18 k-points) and 2.7 min (144 k-points) on 16 vCPUs (Intel Xeon).", "Together these used 79 vCPU-minutes.", "Its runs, timed or not, include those on the perfect crystal, but not any shared ones behind its element's energy."]}}